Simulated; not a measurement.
{"formula": "C17H12N2O3", "space_group": "Cc", "property": "Bader charges", "method": {"name": "r²SCAN+rVV10, with Bader's analysis of the density", "program": "our DFT code", "known_error": "In our tests on over 100 crystals, our DFT code's and VASP's mean charges of an element differed by 0.01 e in the median, and by about 0.3 e at most, in perchlorates, where our DFT code's match a calculation with all the electrons."}, "notes": ["Sites are numbered by element in the order of the structure's list, and are given only where an element's atoms differ by 0.05 e or more.", "A Bader charge is not an oxidation state: in a salt it's usually smaller, and in an alloy it also counts how the atoms share the space.", "Our own script averages the atoms' charges, and gives any maximum of the density on a bond between two like atoms of a non-metal or metalloid to those atoms.", "The remaining notes are on the crystal's structure and ground state.", "In a crystal of molecules, the gap in r²SCAN+rVV10 was typically 35 to 45% narrower than by G₀W₀ in our tests."], "structure": {"cell": {"a": 25.758, "b": 6.115, "c": 8.286, "beta": 105.42}, "sites": [["C", "4a", 0, -0.0023, 0], ["C", "4a", 0.0246, 0.1413, 0.9133], ["C", "4a", 0.1027, 0.5054, 0.7004], ["C", "4a", 0.1472, 0.3665, 0.1646], ["C", "4a", 0.1578, 0.1494, 0.2226], ["C", "4a", 0.1804, 0.4676, 0.0812], ["C", "4a", 0.2021, 0.0408, 0.2018], ["C", "4a", 0.2258, 0.3589, 0.0565], ["C", "4a", 0.2376, 0.1424, 0.1206], ["C", "4a", 0.2609, 0.4572, 0.9719], ["C", "4a", 0.2837, 0.0333, 0.1003], ["C", "4a", 0.3053, 0.3486, 0.9527], ["C", "4a", 0.3171, 0.1344, 0.0181], ["C", "4a", 0.3899, 0.1412, 0.5682], ["C", "4a", 0.4362, 0.2194, 0.5077], ["C", "4a", 0.4552, 0.4318, 0.5476], ["C", "4a", 0.4641, 0.0862, 0.423], ["H", "4a", 0.0177, 0.162, 0.5337], ["H", "4a", 0.0448, 0.4847, 0.3033], ["H", "4a", 0.0596, 0.0938, 0.8726], ["H", "4a", 0.131, 0.0699, 0.285], ["H", "4a", 0.1714, 0.3665, 0.5364], ["H", "4a", 0.2104, 0.1246, 0.7484], ["H", "4a", 0.2519, 0.3792, 0.4217], ["H", "4a", 0.2916, 0.1317, 0.6467], ["H", "4a", 0.3317, 0.4236, 0.8858], ["H", "4a", 0.3727, 0.0922, 0.8842], ["H", "4a", 0.4347, 0.4639, 0.117], ["H", "4a", 0.4526, 0.0829, 0.8941], ["O", "4a", 0.0707, 0.3788, 0.2696], ["O", "4a", 0.0968, 0.3096, 0.6717], ["O", "4a", 0.3794, 0.2322, 0.689], ["N", "4a", 0.007, 0.3455, 0.8757], ["N", "4a", 0.3625, 0.0327, 0.9868]], "relaxed_in": "r²SCAN+rVV10", "starting_structure": "a measured one from the Crystallography Open Database"}, "values": {"mean_charges_e": {"C": 0.26, "H": 0.17, "O": -1.24, "N": -1.34}, "charges_of_unlike_sites_e": {"C1": 0.0, "C2": 0.55, "C3": 1.66, "C4": -0.02, "C5": -0.03, "C6": -0.03, "C7": -0.03, "C8": -0.01, "C9": -0.02, "C10": -0.03, "C11": 0.0, "C12": -0.03, "C13": 0.36, "C14": 1.51, "C15": -0.03, "C16": -0.03, "C17": 0.55, "H1": 0.13, "H2": 0.63, "H3": 0.12, "H4": 0.1, "H5": 0.09, "H6": 0.07, "H7": 0.07, "H8": 0.09, "H9": 0.07, "H10": 0.5, "H11": 0.09, "H12": 0.09}, "mean_basin_volumes_Å3": {"C": 9.9, "H": 5.3, "O": 17.0, "N": 14.6}}, "ground_state": {"method": "r²SCAN+rVV10", "program": "our DFT code", "energy_above_hull_meV_per_atom": 187, "magnetic_order": "none"}, "notes_on_the_results": {"notes": ["The remaining notes are on the crystal's structure and ground state.", "Its volume ends 7% smaller than in the measured structure from which it began. The calculation leaves out thermal and zero-point expansion."]}, "run_times": {"this_property": ["Our DFT code, r²SCAN+rVV10 single point with Bader charges (68 atoms, 72 k-points): 64 s on 16 vCPUs (Intel Xeon)."]}}